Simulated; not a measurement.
{"formula": "C17H16N2", "space_group": "P-1", "property": "point defect", "of": {"defect": "S on N's site", "site": ["N", "2i", 0.1676, 0.8679, 0.1912]}, "method": {"name": "r²SCAN+rVV10 supercell at one k-point, searched from several starting structures in PBEsol, relaxed in VASP, given its energies by single points in our DFT code, corrected for its size, and set against HSE06's band edges", "program": "VASP 6.6.1 for the supercells' structures, with our DFT code for their energies, our DFT code for the band edges and the permittivity, our DFT code for the search for higher spins, and pydefect 0.10.1 for the correction", "known_error": "Twenty donors' levels were 0.15 eV from measured ones on average, but the seven deeper than 0.1 eV were 0.4 off and the worst 1.4; formation energies were 0.5 eV off for Schottky and Frenkel pairs, nearly all in halides, and a like calculation of neutral oxygen vacancies was 0.8 eV off. All those tests but the oxygen vacancies' had VASP's energies for the supercells, and not our DFT code's. For those energies the cells weren't relaxed again in our DFT code, which would usually change the energies only slightly."}, "notes": ["Charges from +1 to −1 were calculated, in a supercell of 140 atoms whose images lie 10.4 Å apart. There, at one mean-value k-point, away from Γ, VASP relaxed twelve defect structures with PBEsol, and then, with r²SCAN+rVV10, the best at each charge that the defect held. A relaxation stops, often at its first step in the second functional, once it is predicted to gain under 4 meV more in the first or 8 meV in the second, and that gain is counted. One that runs out of steps may have up to 50 meV left. The size correction (after Kumagai and Oba) uses a static permittivity of 2.7 to 3.6 by axis. Of two sites it is on the one that is lowest at a charge of +1, by 0.39 eV in PBEsol. Its other charges were started only there, and on another site its levels may differ.", "The remaining notes are on the crystal's structure and ground state.", "In a crystal of molecules, the gap in r²SCAN+rVV10 was typically 35 to 45% narrower than by G₀W₀ in our tests."], "caution": "Some of these results are doubtful; see the notes after them.", "values": {"host_band_gap_eV": 3.58, "stable_charges": null, "transition_levels": [{"charges": "+1/0", "above_valence_band_eV": null, "below_conduction_band_eV": null}, {"charges": "0/-1", "above_valence_band_eV": 3.24, "below_conduction_band_eV": 0.34}], "formation_energy_with_fermi_level_at_valence_band_top_eV": {"+1": null, "0": 0.71, "-1": 3.94}, "formation_energy_with_fermi_level_in_mid_gap_eV": 0.71, "growth_for_these_energies": {"chemical_potentials_from_elements_at_0_K_eV": {"S": -0.58, "N": -0.49}, "in_equilibrium_with": ["the phases into which the crystal would decompose, in its place", "elemental C", "solid CH₄ from the Materials Project", "solid NH₃ from the Materials Project", "solid (NH₄)₂S from OQMD"]}, "unpaired_electrons": {"+1": 0, "0": 1, "-1": 0}}, "structure": {"cell": {"a": 7.842, "b": 8.358, "c": 9.931, "alpha": 82.32, "beta": 89.11, "gamma": 79.53}, "sites": [["C", "2i", 0.0334, 0.3086, 0.4294], ["C", "2i", 0.0175, 0.754, 0.6836], ["C", "2i", 0.0449, 0.7225, 0.4459], ["C", "2i", 0.1475, 0.848, 0.6713], ["C", "2i", 0.1803, 0.2139, 0.9666], ["C", "2i", 0.1766, 0.8158, 0.4332], ["C", "2i", 0.1972, 0.3761, 0.9703], ["C", "2i", 0.2272, 0.8778, 0.5472], ["C", "2i", 0.2529, 0.9122, 0.0635], ["C", "2i", 0.2574, 0.8536, 0.3002], ["C", "2i", 0.2729, 0.0882, 0.0575], ["C", "2i", 0.3091, 0.4137, 0.0644], ["C", "2i", 0.3867, 0.1259, 0.152], ["C", "2i", 0.4061, 0.289, 0.1527], ["C", "2i", 0.4272, 0.2543, 0.6216], ["C", "2i", 0.4419, 0.8776, 0.3005], ["C", "2i", 0.4367, 0.4236, 0.6601], ["H", "2i", 0.0059, 0.6752, 0.357], ["H", "2i", 0.0454, 0.269, 0.2197], ["H", "2i", 0.0929, 0.1842, 0.8936], ["H", "2i", 0.1351, 0.3816, 0.42], ["H", "2i", 0.1238, 0.4732, 0.8994], ["H", "2i", 0.1869, 0.9009, 0.7569], ["H", "2i", 0.1715, 0.8971, 0.9796], ["H", "2i", 0.3268, 0.9532, 0.5389], ["H", "2i", 0.3223, 0.5402, 0.0673], ["H", "2i", 0.2998, 0.2226, 0.6435], ["H", "2i", 0.3355, 0.5173, 0.6078], ["H", "2i", 0.3805, 0.8334, 0.0564], ["H", "2i", 0.4188, 0.4244, 0.7693], ["H", "2i", 0.4379, 0.542, 0.3667], ["H", "2i", 0.4488, 0.2552, 0.5122], ["H", "2i", 0.4976, 0.3145, 0.2241], ["N", "2i", 0.1676, 0.8679, 0.1912], ["N", "2i", 0.4936, 0.0045, 0.2375]], "relaxed_in": "r²SCAN+rVV10", "starting_structure": "a measured one from the Crystallography Open Database"}, "ground_state": {"method": "r²SCAN+rVV10", "program": "our DFT code", "energy_above_hull_meV_per_atom": 181, "magnetic_order": "none"}, "notes_on_the_results": {"notes": ["Aligned by the mean electrostatic potential, HSE06's valence-band top lies 0.50 eV below r²SCAN+rVV10's, and its conduction-band bottom 0.46 eV above r²SCAN+rVV10's, whose gap is 2.62 eV with the supercell's settings. Unless it is said below, a deep level stays put while those edges move, so its depth changes by that edge's shift.", "The formation energies and levels are from single points in our DFT code with r²SCAN+rVV10, at the same k-point, on the structures that VASP relaxed: the perfect cell's and the defect's at charges of +1, 0 and −1. The elements' energies are our DFT code's too, as the chemical potentials are. The structures, the spins, the orbitals that decide which states count and the relaxation that follows a capture are VASP's. So are r²SCAN's own gap and band edges above.", "At a charge of +1, it has 2 C at 1.66 to 1.80 Å, where N had 2 C at 1.28 to 1.46 Å, and lies 0.3 Å off the site. At a charge of 0, with one unpaired electron and 41% of the atoms' spin on one C and one N, it has 2 C at 1.72 to 1.81 Å, where N had 2 C at 1.28 to 1.46 Å, and lies 0.3 Å off the site. At a charge of −1, it has 2 C at 1.77 to 1.80 Å, where N had 2 C at 1.28 to 1.46 Å, and lies 0.4 Å off the site.", "By these energies the crystal can't form from H₂ and N₂ at 1000 K and 1 bar (−0.71 eV for H and −1.03 eV for N), so, of the growths that its competing phases allow, the one that needs the least of those gases is taken, whether or not it is the best. These energies put the crystal 181 meV per atom above its competing phases of other formulas, so it is taken as level with them, which narrows the chemical potentials' range or fixes them.", "Where a closed shell's last filled and first empty orbitals lay close in energy and were at least partly localised, our DFT code relaxed it in r²SCAN+rVV10 both without spin and as a triplet. For the charge of −1, where they lay 0.23 eV apart, the triplet puts an electron into the conduction band, and so isn't counted as a state of the defect; its total energy is 0.43 eV higher than the closed shell's. No state with opposed spins and no net moment was sought.", "The following capture's numbers are only for information, and aren't settled, since the energy of one of its two charges isn't. At a charge of +1 the defect can capture an electron from the conduction-band bottom, which frees 2.71 eV. The atoms then move, by 3.7 amu^½ Å in mass-weighted distance, and give 0.22 eV to phonons, so the emission peaks at 2.49 eV. Of that relaxation, 0.03 eV is the correction for the cell's size, mostly for the ions' polarisation beyond it. The motion and its forces are only those within the cell. By the forces that set off that motion, the phonons' mean energy is 89 meV. That makes the band 0.33 eV wide at half its height in the cold, and 0.34 eV at 300 K. The classical barrier to capture and the Huang–Rhys factor are too sensitive to the small forces that were left on the initial structure to be given. Any error in HSE06's gap passes into these energies. Stiff modes rule the phonons' mean energy, and far softer ones the atoms' motion, so a Huang–Rhys factor made from that energy couldn't be trusted. The electron is taken from its band's edge, though by this method it first traps itself in this crystal, by perhaps 0.16 eV, which would lower the zero-phonon line by as much. In our tests in GaN, this method's emission peaks were 0.15 to 0.9 eV too low.", "This method gives each carrier all of its band edge's move from r²SCAN to HSE06, or none of it, though a carrier may really take a part. Carriers that several atoms near the defect share are given none, which may leave the calculated state too low at a charge of +1. So the energy at a charge of +1 turns on that, and isn't settled. That leaves the list of stable charges and the level (+1/0) unsettled.", "These numbers aren't settled, and are only for information. The charges that came out stable are +1, 0 and −1. With the Fermi level at the valence-band top, the formation energy came out at −0.16 eV at a charge of +1. Counted from the valence-band top, the runs put the level (+1/0) at 0.87 eV.", "No growth is in equilibrium with so unstable a crystal. Its own atoms' chemical potentials are on average 0.18 eV higher than those that are used, and one element's may be many times that, which would shift the formation energies, but not the levels. The supercell's shape and volume were held, and the strain around this S reaches its images, so the formation energies may be too high or too low.", "The level (0/−1) lies inside r²SCAN's own conduction band, and would leave the gap if it moved with that edge to HSE06's. Only the nearest neighbours are listed, so longer bonds may be left out. HSE06 often makes so wide a gap too narrow, by a few tenths of an eV or, in the widest, by over 2 eV, so levels may lie further from one edge or both than is given, and one just inside the true gap may be missed. The edges' error also passes into the formation energies of charged states, and of those with a shallow or localised carrier.", "The remaining notes are on the crystal's structure and ground state.", "Its volume ends 7% smaller than in the measured structure from which it began. The calculation leaves out thermal and zero-point expansion."]}, "run_times": {"this_property": ["Our DFT code, r²SCAN single point, 2 runs (70 atoms): 6 s (18 k-points) and 14 s (64 k-points) on 16 vCPUs (AMD EPYC).", "Our DFT code, r²SCAN single point with band energies, 3 runs (70 atoms): from 12 s (18 k-points, bands at 44 k-points) to 29 s (40 k-points, bands at 4 k-points) on 16 vCPUs, summing to 58 s.", "Our DFT code, HSE06 single point with band energies (70 atoms, 18 k-points, bands at 2 k-points): 5.7 min on 32 vCPUs (Intel Xeon).", "Our DFT code, r²SCAN DFPT Γ-point phonons, permittivity and Born charges with their ground state (70 atoms, 32 k-points, further k-points of its own for the field's response): 5.3 min on 16 vCPUs (Intel Xeon).", "pydefect, finite-size charge corrections, 13 runs: 2 to 4 s each on 4 vCPUs, summing to 31 s.", "Our DFT code, r²SCAN+rVV10 relaxation of a supercell's atoms, to compare its spins, 2 runs (140 atoms, 1 k-point): 3.2 min (3 steps) and 16 min (spin-polarised, 8 steps) on 4 vCPUs (Intel Xeon).", "Our DFT code, r²SCAN+rVV10 single point, 4 runs (140 atoms, 1 k-point): from 24 s (charged cell) to 48 s (spin-polarised) on 4 vCPUs (Intel Xeon), summing to 2.4 min.", "Our DFT code, r²SCAN+rVV10 single point with band energies (70 atoms, 40 k-points, bands at 4 k-points): 35 s on 4 vCPUs (Intel Xeon).", "Its runs, timed or not, include those on the perfect crystal, and any on an element, but not those behind its hull of competing phases."]}}